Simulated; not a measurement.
{"formula": "La3RhPd", "space_group": "P2_1/c", "property": "Bader charges", "method": {"name": "r²SCAN, with Bader's analysis of the density", "program": "our DFT code", "known_error": "In our tests on over 100 crystals, our DFT code's and VASP's mean charges of an element differed by 0.01 e in the median, and by about 0.3 e at most, in perchlorates, where our DFT code's match a calculation with all the electrons."}, "notes": ["Sites are numbered by element in the order of the structure's list, and are given only where an element's atoms differ by 0.05 e or more.", "A Bader charge is not an oxidation state: in a salt it's usually smaller, and in an alloy it also counts how the atoms share the space.", "Our own script averages the atoms' charges, and gives any maximum of the density on a bond between two like atoms of a non-metal or metalloid to those atoms.", "Electrons between the atoms, as in an electride, count as an atom's unless the density has a maximum there."], "values": {"mean_charges_e": {"La": 1.16, "Rh": -1.85, "Pd": -1.61}, "charges_of_unlike_sites_e": {"La1": 1.19, "La2": 1.13, "La3": 1.15}, "mean_basin_volumes_Å3": {"La": 26.7, "Rh": 31.4, "Pd": 30.9}}, "structure": {"cell": {"a": 9.008, "b": 7.694, "c": 8.524, "beta": 105.3}, "sites": [["La", "4e", 0.0699, 0.0028, 0.2242], ["La", "4e", 0.3084, 0.1514, 0.6189], ["La", "4e", 0.3562, 0.6902, 0.5111], ["Rh", "4e", 0.403, 0.0353, 0.3127], ["Pd", "4e", 0.0491, 0.6852, 0.0206]], "relaxed_in": "r²SCAN", "starting_structure": "a calculated one from the Alexandria database"}, "ground_state": {"method": "r²SCAN", "program": "our DFT code", "energy_above_hull_meV_per_atom": 28, "magnetic_order": "none"}, "run_times": {"this_property": ["Our DFT code, r²SCAN single point with Bader charges (20 atoms, 168 k-points): 99 s on 16 vCPUs (Intel Xeon)."]}}